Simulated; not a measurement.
{"formula": "NdDy2In3Se6", "space_group": "C2/m", "property": "refractive index and optical absorption", "method": {"name": "r²SCAN+rVV10 by independent particles, moved to HSE06's gap, without excitons, local fields, phonons or spin–orbit coupling", "program": "our DFT code", "known_error": "We have no test with 4f electrons held in the core, and in our tests on 54 other crystals with direct gaps over 1.2 eV, it missed the refractive index measured below the gap by 3% on average."}, "notes": ["The 4f electrons of Nd and Dy are held in the core, so every transition from or to them is missing, and the real crystal can absorb light below these onsets.", "Spin–orbit coupling, which is left out, may lower the onsets.", "The onsets share the error of HSE06's gap. In our tests on six semiconductors with 4f electrons in the core, HSE06's gap was narrower than the measured one, mostly an edge of absorption, by 0.35 eV on average and by up to 0.6.", "Coordinates of k are in the reciprocal axes of the conventional cell.", "The remaining notes are on the crystal's structure and ground state.", "Nd and Dy are calculated as trivalent, with their 4f electrons held in the core, so those moments and levels are left out. Their PAW files are pslibrary's, regenerated with an added f projector that was set by agreement with VASP."], "caution": "Some of these results are doubtful; see the notes after them.", "values": {"refractive_index_at_long_wavelengths": 2.93, "electronic_permittivity": 8.58, "refractive_index_at_589_nm": 3.43, "refractive_index_at_589_nm_by_polarisation": {"along b": 3.3, "along a": 3.3, "perpendicular to the ab plane": 3.69}, "birefringence_at_long_wavelengths": 0.16, "birefringence_at_589_nm": 0.392, "abbe_number": null, "onset_of_direct_absorption_at_1_per_μm_eV": 2.07, "onset_above_band_gap_eV": 1.01, "onset_of_direct_absorption_at_10_per_μm_eV": 2.82, "direct_absorption_at_589_nm_per_μm": 1.6, "efficiency_of_an_ideal_solar_cell_0.5_μm_thick_by_direct_absorption_percent": 9.0}, "structure": {"cell": {"a": 7.178, "b": 12.425, "c": 8.031, "beta": 107.3}, "sites": [["Nd", "2a", 0, 0, 0], ["Dy", "4g", 0, 0.3333, 0], ["In", "2d", 0, 0.5, 0.5], ["In", "4h", 0, 0.165, 0.5], ["Se", "4i", 0.2726, 0, 0.7898], ["Se", "8j", 0.2422, 0.1713, 0.2131]], "relaxed_in": "r²SCAN+rVV10", "starting_structure": "a calculated one from the Alexandria database"}, "ground_state": {"method": "r²SCAN+rVV10", "program": "our DFT code", "energy_above_hull_meV_per_atom": 55, "magnetic_order_without_4f_moments": "none"}, "notes_on_the_results": {"notes": ["Every transition is moved up by 0.27 eV, which makes the least direct gap 1.59 eV, as in HSE06. The band gap in HSE06 is 1.06 eV, and without phonons nothing is absorbed between the two.", "The transition across r²SCAN+rVV10's least direct gap, at the zone-boundary point k = (0, 0, 0.5), is weak: its Kane energy 2|p|²/m is 0.09 eV, as a mean over polarisations. The first transition at that point whose mean Kane energy is 1 eV or more lies 1.16 eV higher.", "Direct absorption that is under 1 per μm, but can still matter in a thick piece, begins at the least direct gap of 1.59 eV.", "Some polarisation reaches 1 per μm at 2.05 eV, and at 2.13 eV all of them do, a spread of 0.08 eV. The first polarisation lies nearly perpendicular to the ab plane and the last along b, 90° apart.", "Up to 9 eV, the mean ε₂, smoothed by 0.1 eV, has peaks of 16 at 3.8 eV, 18 at 4.7 eV and 2.9 at 8.6 eV.", "Light of 589 nm lies above the direct gap, so the index there is the real part of a complex one, which we haven't tested and which can change fast with the wavelength. The mean index rises by 0.3336 from 656 to 486 nm, for an Abbe number of 7.3, which doesn't count, since the crystal absorbs at or near those wavelengths.", "Sunlight (AM1.5G) offers 45.2 mA/cm² above the band gap of 1.06 eV, of which a film 500 nm thick on a mirror, with no reflection at its front, absorbs 13.3 by direct transitions. With only the radiative loss of a perfect absorber with that gap, a film's efficiency would be 9.0%. With so indirect a gap a real film also absorbs with a phonon's help, as silicon does, and could be far more efficient.", "The remaining notes are on the crystal's structure and ground state.", "At its size, the gap in r²SCAN+rVV10 is typically 20 to 40% too narrow, by our tests, and can be under half the real one."]}, "run_times": {"this_property": ["Our DFT code, HSE06 single point with band energies (12 atoms, 48 k-points, bands at 3 k-points): 2.6 min on 16 vCPUs (AMD EPYC).", "Our DFT code, r²SCAN+rVV10 single point with independent-particle optics (12 atoms, 100 k-points, 160 bands, k·p interpolation between the k-points): 29 s on 16 vCPUs (AMD EPYC).", "Our DFT code, r²SCAN+rVV10 single point with independent-particle optics (12 atoms, 100 k-points, 1 k-point for the optics, 35 empty bands): 15 s on 16 vCPUs (AMD EPYC).", "Together these used 53 vCPU-minutes."]}}